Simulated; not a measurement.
{"formula": "Hg3TeS2F6", "space_group": "P-3m1", "property": "band gap", "method": {"name": "HSE06, without phonons or spin–orbit coupling, but for the values that name the coupling", "program": "dft", "known_error": "In our tests on 150 semiconductors to which it gave 1 to 4 eV, HSE06 missed the measured gap by 0.3 eV on average, and was up to about 1 eV too narrow in ionic ones."}, "notes": ["HSE06's band edges were sought on its k-mesh, at points where the ground state's bands lie at or near their edges, and where its own levels pointed to a narrower gap. So a place that symmetry doesn't fix is usually taken from those bands, and is only rough.", "The change that spin–orbit coupling makes to the gap is from HSE06 made self-consistent with it.", "Coordinates of k are in the reciprocal axes of the conventional cell."], "values": {"band_gap_eV": 2.48, "gap_type": "indirect", "valence_top_at": "H", "conduction_bottom_at": "Γ", "least_direct_gap_eV": 2.69, "least_direct_gap_at": "near k = (0, 0.25, 0.05)", "band_gap_with_spin_orbit_eV": 2.48, "least_direct_gap_with_spin_orbit_eV": 2.68}, "structure": {"cell": {"a": 7.769, "c": 4.638}, "sites": [["Hg", "3e", 0.5, 0, 0], ["Te", "1b", 0, 0, 0.5], ["S", "2d", "1/3", "2/3", 0.1677], ["F", "6i", 0.1287, 0.8713, 0.2564]], "relaxed_in": "r²SCAN+rVV10", "starting_structure": "a calculated one, made by putting other elements into a structure from the Materials Project or the Crystallography Open Database and relaxing it with the learned potential PET-OMat"}, "ground_state": {"method": "r²SCAN+rVV10", "program": "dft", "energy_above_hull_meV_per_atom": 98, "band_gap_eV": 1.58, "band_gap_with_spin_orbit_eV": 1.58, "magnetic_order": "none"}, "run_times": {"this_property": ["HSE06 single point with band energies, 2 runs (12 atoms): 15 s (18 k-points, bands at 2 k-points) and 20 s (36 k-points, bands at 4 k-points) on 16 vCPUs (Intel Xeon).", "HSE06+SOC single point with band energies (12 atoms, 18 k-points, bands at 2 k-points): 1.8 min on 16 vCPUs (AMD EPYC).", "Together these used 39 vCPU-minutes."]}}